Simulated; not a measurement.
{"formula": "LiBa2GaSe4", "space_group": "P2_1/m", "property": "spin–orbit splittings at the band edges", "method": {"name": "r²SCAN with spin–orbit coupling", "program": "dft", "known_error": "In our tests on 11 semiconductors with no atom heavier than tellurium, r²SCAN's split-off energies were typically 5% under the measured ones (in Carrier and Wei, arXiv:cond-mat/0403409), while its gaps are usually too narrow, and its spin splittings have had only one test against measurement (Sakano et al., arXiv:1205.3005)."}, "notes": ["The bands, and so the gap, were made self-consistent with spin–orbit coupling, with no atom moved.", "The crystal has an inversion, which with time reversal keeps every level twofold, so no band's spins are split.", "Coordinates of k are in the reciprocal axes of the conventional cell.", "The remaining notes are on the crystal's structure and ground state.", "The gap in r²SCAN+rVV10 is typically 20 to 30% too narrow, by our tests."], "values": {"r²SCAN_gap_without_the_coupling_eV": 2.19, "r²SCAN_gap_with_the_coupling_eV": 2.14, "valence_top_at": "Γ", "conduction_bottom_at": "zone-boundary point k = (0.5, 0, 0)", "valence_spin_splitting_meV": 0, "valence_spin_splitting_coefficient_α_eV_Å": 0, "conduction_spin_splitting_meV": 0, "conduction_spin_splitting_coefficient_α_eV_Å": 0}, "structure": {"cell": {"a": 7.503, "b": 7.267, "c": 8.558, "beta": 106.6}, "sites": [["Li", "2e", 0.2278, 0.25, 0.3061], ["Ba", "2e", 0.7499, 0.25, 0.4384], ["Ba", "2e", 0.7615, 0.25, 0.9396], ["Ga", "2e", 0.2274, 0.25, 0.8059], ["Se", "2e", 0.4044, 0.25, 0.0892], ["Se", "2e", 0.4079, 0.25, 0.6122], ["Se", "4f", 0.0111, -0.0003, 0.7479]], "relaxed_in": "r²SCAN+rVV10", "starting_structure": "a guess, made by putting other elements into another crystal's structure, and relaxing or resizing it with learned potentials"}, "ground_state": {"method": "r²SCAN+rVV10", "program": "dft", "energy_above_hull_meV_per_atom": 5, "magnetic_order": "none"}, "notes_on_the_results": {"notes": ["Without the coupling, neither edge is a threefold level that lies clear of the other bands, so no split-off energy is given."]}, "run_times": {"this_property": ["r²SCAN single point (16 atoms, 24 k-points): 18 s on 4 vCPUs (Intel Xeon).", "r²SCAN single point (16 atoms, 90 k-points): 14 s on 16 vCPUs (Intel Xeon).", "r²SCAN single point with band energies, 2 runs (16 atoms, 24 k-points): 14 s (bands at 29 k-points) and 18 s (bands at 74 k-points) on 16 vCPUs (Intel Xeon).", "r²SCAN+SOC single point with band energies (16 atoms, 24 k-points, with a search for the band edges over many further k-points): 13 s on 16 vCPUs (AMD EPYC).", "Together these used 17 vCPU-minutes."]}}